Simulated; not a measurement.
{"formula": "La6MgAg5", "space_group": "Immm", "property": "plasma frequency and Fermi velocity", "method": {"name": "r²SCAN", "program": "The DFT code and BoltzTraP2 26.3.1", "known_error": "In our tests on 28 metals, its plasma frequencies missed the measured ones by 13% in the median and were mostly too high, most of all in the magnets Fe and FeSn, at 1.7 and 2.6 times the measured."}, "notes": ["BoltzTraP2 interpolated the bands from 1874 irreducible k-points. The sums over the Fermi surface are at 300 K, without spin–orbit coupling. The plasma frequency is Drude's, unscreened. All electrons are taken to have one mean free path λ, which isn't calculated. Correlations that make electrons heavier are left out."], "structure": {"cell": {"a": 5.388, "b": 7.74, "c": 16.262}, "sites": [["La", "4g", 0, 0.2657, 0], ["La", "8l", 0, 0.2453, 0.3273], ["Mg", "2b", 0, 0.5, 0.5], ["Ag", "2c", 0.5, 0.5, 0], ["Ag", "4i", 0, 0, 0.1494], ["Ag", "4j", 0.5, 0, 0.3332]], "relaxed_in": "r²SCAN", "starting_structure": "a calculated one from the Alexandria database"}, "values": {"plasma_frequency_eV": 3.55, "rms_fermi_velocity_1e5_m_per_s": 4.23, "resistivity_times_mean_free_path_1e-16_ohm_m2": 17.6, "lowest_plasma_frequency_eV": 3.28, "highest_plasma_frequency_eV": 3.85, "resistivity_times_mean_free_path_along_best_axis_1e-16_ohm_m2": 14.8, "resistivity_times_mean_free_path_along_worst_axis_1e-16_ohm_m2": 20.5}, "ground_state": {"method": "r²SCAN", "program": "dft", "energy_above_hull_meV_per_atom": 18, "magnetic_order": "none"}, "notes_on_the_results": {"notes": ["The plasma frequency is 3.85 eV along a, 3.49 along b and 3.28 along c, with a root mean square of 3.55. On their own k-mesh, these sums have 0.76 states per eV and atom at the Fermi level.", "The resistivity times λ is 14.8 × 10⁻¹⁶ Ω m² along a, 18.5 along b and 20.5 along c, with a harmonic mean of 17.6."]}, "run_times": {"this_property": ["r²SCAN single point with band energies, 10 runs (12 atoms, 135 k-points): from 13 s (bands at 48 k-points) to 72 s (bands at 937 k-points) on 16 vCPUs (AMD EPYC), summing to 6.1 min.", "BoltzTraP2, band interpolation and Boltzmann transport, 5 runs (12 atoms, 10 bands): from 3 s (48 irreducible k-points) to 23 s (1,874 irreducible k-points) on 4 vCPUs (AMD EPYC), summing to 39 s.", "Together these used 1.7 vCPU-hours."]}}